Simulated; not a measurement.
{"formula": "MnNiPtIn", "space_group": "F-43m", "property": "plasma frequency and Fermi velocity", "method": {"name": "r²SCAN", "program": "The DFT code and BoltzTraP2 26.3.1", "known_error": "In our tests on 28 metals, its plasma frequencies missed the measured ones by 13% in the median and were mostly too high, most of all in the magnets Fe and FeSn, at 1.7 and 2.6 times the measured."}, "notes": ["BoltzTraP2 interpolated the bands from 120 irreducible k-points. The sums over the Fermi surface are at 300 K, without spin–orbit coupling. The plasma frequency is Drude's, unscreened. All electrons are taken to have one mean free path λ, which isn't calculated. Correlations that make electrons heavier are left out.", "These are the figures of the magnetic order that is given, and can change much with that order.", "The remaining notes are on the crystal's structure and ground state.", "r²SCAN can give a metal moments that are too large, or that the real one lacks, and can choose the wrong order."], "structure": {"cell": {"a": 6.239}, "sites": [["Mn", "4a", 0, 0, 0], ["Ni", "4c", 0.25, 0.25, 0.25], ["Pt", "4d", 0.75, 0.75, 0.75], ["In", "4b", 0.5, 0.5, 0.5]], "relaxed_in": "r²SCAN", "starting_structure": "a calculated one from the Open Quantum Materials Database"}, "values": {"plasma_frequency_eV": 6.65, "rms_fermi_velocity_1e5_m_per_s": 6.52, "resistivity_times_mean_free_path_1e-16_ohm_m2": 8.27, "spin_polarisation_of_current_percent": 45}, "ground_state": {"method": "r²SCAN", "program": "dft", "energy_above_hull_meV_per_atom": 105, "magnetic_order": "ferromagnetic"}, "notes_on_the_results": {"notes": ["The mean plasma frequency is 5.65 eV for the majority spin and 3.50 eV for the minority spin, which add in squares. In these sums the two spins have 0.17 and 0.43 states per eV and atom, with root-mean-square velocities of 10.5 and 4.05 × 10⁵ m/s. With one relaxation time, the current's spin polarisation is 45%, in favour of the majority spin."]}, "run_times": {"this_property": ["r²SCAN single point with band energies, 3 runs (4 atoms, 15×15×15 k-mesh, spin-polarised): from 30 s (bands at 56 k-points) to 50 s (bands at 320 k-points) on 4 vCPUs (Intel Xeon), summing to 1.9 min.", "BoltzTraP2, band interpolation and Boltzmann transport, 2 runs (4 atoms, 8 bands): 15 s (120 irreducible k-points) and 20 s (56 irreducible k-points) on 4 vCPUs (AMD EPYC).", "Together these used 10 vCPU-minutes."]}}